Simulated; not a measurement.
{"formula": "BiRhSe", "space_group": "P2_13", "property": "band gap", "method": {"name": "HSE06, without phonons or spin–orbit coupling, but for the values that name the coupling", "program": "dft", "known_error": "In our tests on 13 compounds of Ru, Rh or Os without moments, to which it gave under 2.3 eV, HSE06's gap was always wider than the measured one, by 0.35 eV on average."}, "notes": ["HSE06's band edges were sought on its k-mesh, at points where the ground state's bands lie at or near their edges, and where its own levels pointed to a narrower gap. So a place that symmetry doesn't fix is usually taken from those bands, and is only rough.", "The change that spin–orbit coupling makes to the gap is from HSE06 made self-consistent with it.", "Coordinates of k are in the reciprocal axes of the conventional cell.", "The remaining notes are on the crystal's structure and ground state.", "The ground state's two gaps alone don't show whether spin–orbit coupling has inverted the bands."], "structure": {"cell": {"a": 6.34}, "sites": [["Bi", "4a", 0.3709, 0.3709, 0.3709], ["Rh", "4a", 0.0127, 0.0127, 0.0127], ["Se", "4a", 0.6219, 0.6219, 0.6219]], "relaxed_in": "r²SCAN", "starting_structure": "a calculated one from the Materials Project"}, "values": {"band_gap_eV": 0.7, "gap_type": "indirect", "valence_top_at": "near k = (0.39, 0, 0.33)", "conduction_bottom_at": "near k = (0.11, 0, 0)", "least_direct_gap_eV": 1.02, "least_direct_gap_at": "near k = (0.24, 0, 0)", "band_gap_with_spin_orbit_eV": 0.55, "least_direct_gap_with_spin_orbit_eV": 0.93}, "ground_state": {"method": "r²SCAN", "program": "dft", "energy_above_hull_meV_per_atom": 0, "band_gap_eV": 0.43, "band_gap_with_spin_orbit_eV": 0.32, "magnetic_order": "none"}, "run_times": {"this_property": ["HSE06 single point with band energies (12 atoms, 54 k-points, bands at 4 k-points): 1.7 min on 16 vCPUs (AMD EPYC).", "HSE06 single point (12 atoms, 54 k-points): 21 s on 16 vCPUs (AMD EPYC).", "HSE06+SOC single point with band energies (12 atoms, 54 k-points, bands at 4 k-points): 5.0 min on 32 vCPUs (AMD EPYC).", "Together these used 3.2 vCPU-hours."]}}